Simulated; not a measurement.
{"formula": "PbSe", "space_group": "Fm-3m", "property": "relaxed structure and ground state", "method": {"name": "r²SCAN", "program": "VASP 6.6.1", "in_general": "The crystal is relaxed with density functional theory in VASP, a plane-wave PAW code, using r²SCAN, a meta-GGA functional, with spin. DFT starts from a learned potential's guess (PET-MAD or PET-OMat) where that lies near the starting structure, and from the starting structure too where the guess goes far. A few collinear magnetic orders are tried wherever a moment survives, and the relaxation keeps the starting symmetry unless such an order lowers it. All this is at 0 K, for perfectly ordered crystals, without zero-point energy, spin–orbit coupling, a Hubbard U or long-range dispersion forces. VASP gives the energies, forces and stresses, and our own optimiser moves the atoms and the cell, with the stress corrected for the finite cutoff.", "caveats": ["Spin–orbit coupling, which is left out, may narrow or close this gap. In our tests on 186 insulators with lead, pooled over methods from PBE and r²SCAN to hybrids and G₀W₀, it took 0.3 eV off the gap in the median, and up to 1.4."]}, "values": {"volume_Å3_per_atom": 29.43, "density_g_per_cm3": 8.07, "formation_energy_eV_per_atom": -0.674, "cohesive_energy_eV_per_atom": 3.35, "band_gap_eV": 0.66, "least_direct_gap_eV": 0.66, "magnetic_order": "none"}, "structure": {"cell": {"a": 6.175}, "sites": [["Pb", "4a", 0, 0, 0], ["Se", "4b", 0.5, 0.5, 0.5]], "relaxed_in": "r²SCAN", "starting_structure": "a measured one from the Crystallography Open Database", "before_relaxation": {"space_group": "Fm-3m", "cell": {"a": 6.121}, "sites": [["Pb", "4a", 0, 0, 0], ["Se", "4b", 0.5, 0.5, 0.5]]}}, "measured": ["Measured at 298 K: a = 6.121 Å (Noda et al., Acta Crystallographica C, 1987; COD 9011360). The relaxed volume is 2.7% larger."], "notes_on_the_results": {"notes": ["Relaxed PbSe: space group Fm-3m, 2 atoms in the primitive cell, 29.43 Å³ per atom, 8.07 g/cm³", "Neighbours: Pb has 6 Se at 3.09 Å [PbSe₆ octahedron]. Se has 6 Pb at 3.09 Å.", "Formation energy: −0.674 eV per atom, from fcc Pb (space group Fm-3m) and trigonal Se (space group P3_121).", "Cohesive energy: 3.35 eV per atom, from free atoms. The elements' own are Pb 2.81, Se 2.53. These all leave out spin–orbit coupling, which usually lowers a free atom's energy more than a bound one's, and so would probably lower the crystal's cohesive energy by up to about 0.78 eV per atom.", "Magnetism: no moments survive from a start with parallel spins.", "Band gap (r²SCAN): 0.66 eV, direct, at L. Spin–orbit coupling, which is left out, may narrow or close this gap. In our tests on 186 insulators with lead, pooled over methods from PBE and r²SCAN to hybrids and G₀W₀, it took 0.3 eV off the gap in the median, and up to 1.4."]}, "run_times": {"this_calculation": ["VASP, r²SCAN single point, 2 runs (2 atoms): 19 s (5×5×5 k-mesh, spin-polarised, light settings) and 26 s (7×7×7 k-mesh) on 4 vCPUs (AMD EPYC).", "The learned potential PET-OMat, finite-difference Hessian to precondition DFT's relaxation (2 atoms): 9 s on 4 vCPUs (AMD EPYC).", "VASP, r²SCAN relaxation (2 atoms, 5×5×5 k-mesh, 3 steps): 47 s on 4 vCPUs (AMD EPYC).", "VASP, r²SCAN single point with band energies (2 atoms, 6×6×6 k-mesh, bands at 49 k-points): 45 s on 4 vCPUs (AMD EPYC).", "Together these used 9.7 vCPU-minutes."]}}